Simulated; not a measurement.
{"formula": "Zr6RuGe2", "space_group": "P-62m", "property": "orbital make-up of the electronic states", "method": {"name": "r²SCAN, with Löwdin's projections of the states", "program": "our DFT code", "known_error": "In our tests on 61 crystals, our DFT code and VASP agreed within 0.05 eV on a centre and 1 point on a share nine times in ten, but another choice of orbitals often changes a share by 10 to 60% of itself, and typically moves a centre by 0.1 eV, or by 0.3 for an early metal's d and 0.7 for a metal's p."}, "notes": ["Our DFT code projects the states on free atoms' orbitals, made orthogonal by Löwdin's method, and our own script averages over energy, so counts and shares are approximate.", "A shell's centre is the mean energy of the middle 80% of its filled states, over all its element's atoms, and its marks are the means around their 10% and 90% points. Its count includes its share of the bonds, so a formally empty shell has one too.", "Energies are from the Fermi level, and states are counted down to −12 eV, or −17 for Zr 4d, Ge 4s and Ge 4p. A shell may have gaps between its marks, so its centre is a mean and needn't be a level. Weight in a distant band can pull a mark far out, and the centre too.", "Densities of states are of both spins, and are converged to about 5%, except beside narrow peaks and in dips. Those at the Fermi level are averaged over about 0.1 eV, so beside a steep edge they take in its tail.", "The rest of the states lies in shells that aren't named, such as most elements' outer s, or in no orbital, as between the atoms. Most metals' empty p shells aren't projected on, so their neighbours' counts and shares take in part of that weight."], "values": {"filled_shells": {"Zr 4d": {"electrons_per_atom": 3.0, "centre_eV": -1.7, "lower_mark_eV": -4.1, "upper_mark_eV": -0.3}, "Ru 4d": {"electrons_per_atom": 7.3, "centre_eV": -2.78, "lower_mark_eV": -3.7, "upper_mark_eV": -1.4}, "Ge 4s": {"electrons_per_atom": 1.4, "centre_eV": -8.75, "lower_mark_eV": -9.4, "upper_mark_eV": -6.4}, "Ge 4p": {"electrons_per_atom": 3.1, "centre_eV": -2.65, "lower_mark_eV": -4.2, "upper_mark_eV": -0.9}}, "states_at_the_fermi_level_per_eV_per_atom": 1.15, "mean_states_per_eV_per_atom_in_ranges_from_the_fermi_level": {"−1.5 to 0 eV": 0.93, "−0.3 to 0 eV": 1.04, "0 to 0.3 eV": 1.02, "0 to 1.5 eV": 0.63}, "shares_at_the_fermi_level_percent": {"Zr 4d": 73, "Ru 4d": 8, "Ge 4p": 7, "the rest": 12}, "states_at_the_fermi_level_per_eV_per_atom_of_its_element": {"Zr 4d": 1.27, "Ru 4d": 0.78, "Ge 4s": 0.014, "Ge 4p": 0.36}}, "structure": {"cell": {"a": 7.614, "c": 3.599}, "sites": [["Zr", "3f", 0.4123, 0, 0], ["Zr", "3g", 0.7446, 0, 0.5], ["Ru", "1a", 0, 0, 0], ["Ge", "2d", "1/3", "2/3", 0.5]], "relaxed_in": "r²SCAN", "starting_structure": "a calculated one from the Alexandria database"}, "ground_state": {"method": "r²SCAN", "program": "our DFT code", "energy_above_hull_meV_per_atom": 84, "magnetic_order": "none"}, "notes_on_the_results": {"notes": ["Within 1.5 eV of the Fermi level the density of states, per eV and atom and averaged over about 0.1 eV, is highest (1.33) at −0.70 eV. It stays above half of that from −1.18 to +0.42 eV. Within 1.5 eV of the Fermi level it is lowest (0.30) at −1.30 eV."]}, "run_times": {"this_property": ["Our DFT code, r²SCAN single point with density of states (9 atoms, 360 k-points, 1,800-point k-mesh for the density of states): 25 s on 16 vCPUs (AMD EPYC)."]}}